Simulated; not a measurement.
{"formula": "BaCaSn2Cl8", "space_group": "P-1", "property": "electric field gradients and quadrupole couplings", "method": {"name": "r²SCAN+rVV10", "program": "dft", "known_error": "In our tests on 74 crystals, 83 quadrupole couplings of various elements lay typically 10% from the measured ones, and within 25% four times in five, though small ones can be far off."}, "notes": ["The gradients are for atoms at rest. Vzz is the tensor's principal value of largest size. A coupling is the size of eQVzz/h, for the isotope's tabulated quadrupole moment Q (Stone, IAEA, INDC(NDS)-0833, 2021). A site's number counts its element's sites in the structure's order.", "Spin–orbit coupling is left out, which can move the gradients at and beside Sn. In our tests it moved some heavy elements' by next to nothing, and Bi's in Bi₂Se₃ by over half.", "The remaining notes are on the crystal's structure and ground state.", "The gap of a halide in r²SCAN+rVV10 is typically 25 to 35% too narrow, by our tests."], "caution": "Some of these results are doubtful; see the notes after them.", "values": {"sites": {"Ba": {"Vzz_1e21_V_per_m2": -8.58, "asymmetry": 1.0, "isotope": "137Ba", "quadrupole_coupling_size_MHz": 48.9, "highest_NQR_line_MHz": 28.2}, "Ca": {"Vzz_1e21_V_per_m2": -1.2, "asymmetry": 0.38, "isotope": "43Ca", "quadrupole_coupling_size_MHz": 1.18, "highest_NQR_line_MHz": 0.249}, "Sn": {"Vzz_1e21_V_per_m2": -9.25, "asymmetry": 0.26}, "Cl1": {"Vzz_1e21_V_per_m2": 6.06, "asymmetry": 0.88, "Vzz_axis": "towards a neighbouring Sn", "isotope": "35Cl", "quadrupole_coupling_size_MHz": 12.0, "highest_NQR_line_MHz": 6.71}, "Cl2": {"Vzz_1e21_V_per_m2": 5.26, "asymmetry": 0.98, "isotope": "35Cl", "quadrupole_coupling_size_MHz": 10.4, "highest_NQR_line_MHz": 5.97}, "Cl3": {"Vzz_1e21_V_per_m2": 10.4, "asymmetry": 0.57, "Vzz_axis": "towards a neighbouring Sn", "isotope": "35Cl", "quadrupole_coupling_size_MHz": 20.6, "highest_NQR_line_MHz": 10.9}, "Cl4": {"Vzz_1e21_V_per_m2": 9.1, "asymmetry": 0.21, "Vzz_axis": "towards a neighbouring Sn", "isotope": "35Cl", "quadrupole_coupling_size_MHz": 18.0, "highest_NQR_line_MHz": 9.05}}}, "structure": {"cell": {"a": 6.07, "b": 6.647, "c": 9.113, "alpha": 88.07, "beta": 90.45, "gamma": 89.39}, "sites": [["Ba", "1a", 0, 0, 0], ["Ca", "1b", 0, 0, 0.5], ["Sn", "2i", 0.5226, 0.4974, 0.2611], ["Cl", "2i", 0.2129, 0.814, 0.279], ["Cl", "2i", 0.2748, 0.8856, 0.7313], ["Cl", "2i", 0.2592, 0.3348, 0.4535], ["Cl", "2i", 0.2622, 0.3765, 0.0539]], "relaxed_in": "r²SCAN+rVV10", "starting_structure": "a calculated one from the Alexandria database"}, "ground_state": {"method": "r²SCAN+rVV10", "program": "dft", "energy_above_hull_meV_per_atom": 68, "magnetic_order": "none"}, "notes_on_the_results": {"notes": ["By Löwdin's projections, Cl1's p orbital along the axis of Vzz holds 1.75 electrons, and the two across it 1.88 each on average; Cl3's p orbital along the axis of Vzz holds 1.69 electrons, and the two across it 1.89 each on average; Cl4's p orbital along the axis of Vzz holds 1.70 electrons, and the two across it 1.89 each on average. These counts move charge from anions to cations, so they compare only between sites with like neighbours, and to about 0.03 electron. In our tests an imbalance of under 0.2 electron followed the gradient poorly.", "Where the asymmetry is near 1, Vzz's sign and axis say little."]}, "run_times": {"this_property": ["r²SCAN+rVV10 single point with electric field gradients (12 atoms, 96 k-points): 19 s on 16 vCPUs (Intel Xeon).", "r²SCAN+rVV10 single point (12 atoms, 96 k-points): 34 s on 16 vCPUs (Intel Xeon).", "Together these used 14 vCPU-minutes."]}}